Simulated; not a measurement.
{"formula": "Rb2Sn2O3", "space_group": "R-3m", "property": "Mössbauer parameters", "of": {"nucleus": "119Sn"}, "method": {"name": "r²SCAN", "program": "dft", "known_error": "In our tests its isomer shifts missed 27 measured ones by 0.12 mm/s on average, and its splittings were typically a quarter off, and too large for tin(II)."}, "notes": ["The parameters are for atoms at rest. Velocities are for the γ ray of 23.87 keV. The splitting has the sign of eQVzz, for the excited level's tabulated quadrupole moment Q of −132 mb (Stone, IAEA, INDC(NDS)-0833, 2021).", "The isomer shift is against CaSnO₃ or SnO₂, from the density at the nucleus by a straight line that is fitted to the measured shifts of 27 sites. How well it ranks similar crystals hasn't been tested.", "Spin–orbit coupling is left out, which can move the gradients at and beside Sn. In our tests it moved some heavy elements' by next to nothing, and Bi's in Bi₂Se₃ by over half.", "The remaining notes are on the crystal's structure and ground state.", "The gap in r²SCAN is typically 20 to 30% too narrow, by our tests."], "structure": {"cell": {"a": 6.111, "c": 15.128}, "sites": [["Rb", "3a", 0, 0, 0], ["Rb", "3b", 0, 0, 0.5], ["Sn", "6c", 0, 0, 0.2357], ["O", "9d", 0.5, 0, 0.5]], "relaxed_in": "r²SCAN", "starting_structure": "a measured one from the Crystallography Open Database"}, "values": {"sites": {"Sn": {"isomer_shift_mm_per_s": 2.15, "quadrupole_splitting_mm_per_s": 1.73, "Vzz_1e21_V_per_m2": -20.9, "asymmetry": 0, "Vzz_axis": "along c"}}}, "ground_state": {"method": "r²SCAN", "program": "dft", "energy_above_hull_meV_per_atom": 0, "magnetic_order": "none"}, "notes_on_the_results": {"notes": ["By Löwdin's projections, Sn's valence shell holds 1.47 s and 1.78 p electrons, of which the p orbital along the axis of Vzz holds 0.83 electrons, and the two across it 0.47 each on average. These counts move charge from anions to cations, so they compare only between sites with like neighbours, and to about 0.03 electron. In our tests such counts followed large changes of a gradient, but not always those of about 10%. In a few test crystals an s electron was worth about +3.6 mm/s of shift, and a p electron −0.4."]}, "run_times": {"this_property": ["r²SCAN single point with electric field gradients (7 atoms, 6×6×6 k-mesh): 6 s on 4 vCPUs (AMD EPYC).", "r²SCAN single point (7 atoms, 6×6×6 k-mesh): 8 s on 4 vCPUs (AMD EPYC).", "Together these used 56 vCPU-seconds."]}}